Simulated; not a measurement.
{"film": "amorphous In–Ga oxide (In:Ga = 3:1)", "atoms_in_a_cell": {"In": 54, "Ga": 18, "O": 108}, "method": "Plane-wave PAW calculations in our DFT code, on periodic amorphous cells of about 72 metal atoms, which a learned potential quenched and r²SCAN relaxed. The other methods are single points there, and the nuclei are at rest. DD-PBE0 has 1/ε∞ of exact exchange, and HISS is a double range-separated hybrid. DD-RSH-CAM has Thomas and Fermi's range here, counting the d shells, which isn't fitted to ε(q) as the published method's is. In the gaps that share is 0.255 and that range 1.28 Å⁻¹, while for ε∞ DD-PBE0's share is 1.11 over r²SCAN's ε∞ of the cell. The structures are from the one k-point (¼, ¼, ¼), and the levels and masses from a 2×2×2 mesh that includes Γ. Permittivities are by perturbation theory, with the field on a shifted 2×2×2 mesh. The middle of the smooth cutoff is at 540 eV, or 510 in the hybrids and 570 in TASK, and the ageing's trials were at 330.", "film's_making": "The film is modelled by 8 cubic, periodic and stoichiometric cells of 180 atoms, with no surface and no hydrogen of their own. A learned potential cooled each from a melt, at 10 K/ps from 1,900 to 700 K, at no pressure. r²SCAN relaxed the cells to zero pressure, though a cube keeps a shear stress of about 1 GPa, and aged them: it put a vacancy (neutral, and +2) or a proton at each O, or a hydride beside each metal atom, relaxed, undid that and relaxed again, and kept any form that was over 0.04 eV lower with no O–O or metal–metal bond. A wider search can still find lower ones. A sputtered or ALD film isn't made so, and its structure may differ.", "definitions": "The gap is from the highest filled level to the lowest empty one. The former is a localised tail state, so it isn't a Tauc gap. An edge's zero is the electrostatic potential within 0.5 Å of the O nuclei, less the free atom's, as a mean. It depends on the PAW datasets, so only changes between films in one method mean anything. Those aren't band offsets, since the zero moves with O's neighbours, as a core level does. The mass is the mean of three at the conduction band's minimum, with no carriers. The ions' part is harmonic and at fixed strain, and one soft mode can raise it greatly, so a film's is its cells' median. A metal atom is bonded to each O within 2.65 Å for In, 2.4 for Ga and 2.5 for Zn. The number of atoms that a state is spread over is the inverse of the sum of their shares' squares. Bragg strength is the mean of the three largest |⟨exp(ik·r)⟩|², and crystal-like atoms are counted by Steinhardt's q₆, each for the more ordered of the cations and the anions. A cell that passed 0.35 or 25% was dropped.", "known_errors": "In one cell of InGaZnO₄, Γ alone gave gaps within 0.05 eV (1.1%) of this mesh's in r²SCAN, TASK, HSE06, PBE0, DD-RSH-CAM and G₀W₀, and finer meshes raised r²SCAN's ε∞ by 0.4%. G₀W₀'s gap there, at Γ, was 21% wider from HSE06 than from r²SCAN. Before any ageing, eight cells of InGaZnO₄ that were three times as large had mean gaps at Γ 11 ± 4% narrower in r²SCAN and 7 ± 2% in HSE06 than eight of this size (with standard errors). So the gap isn't converged in size, probably since a larger cell holds a deeper tail state. In r²SCAN those cells were 1.3 ± 0.8% denser, and their mean bonds 0.1 to 0.2% longer. For ten cells drawn at random across the films, r²SCAN in VASP (at 600 eV, with its own PAW datasets) gave gaps at Γ 1.2 to 2.7% narrower than our DFT code's, and pressures of 0.8 to 1.1 GPa, which our DFT code's stiffnesses turn into 0.8 to 1.2% more volume. With harder datasets, at 750 eV and Γ alone, one of them had −0.6 GPa.", "lab_check": "Against measured films, r²SCAN's densities of InGaZnO₄, In₂O₃ and Ga₂O₃ were 2.3% off and the peaks of six bond lengths 0.9% (root mean squares), within our bars of 5 and 2%. Ten measured gaps, of eight compositions from In:Ga:Zn 1:0:1 to Ga₂O₃, were compared with the nearest of ours. On average HSE06's were 21% too narrow, which misses our bar of 15%, r²SCAN's 56%, TASK's 25% and those of G₀W₀ on r²SCAN 6%, while HISS's were 8% too wide, DD-PBE0's 9% and DD-RSH-CAM's 34%. A measured gap is an extrapolated onset, which leaves out the tail states that set these. HSE06's changes with composition were off by 18% of the measured changes (0.14 eV), within our bar of 50%. With no bar set, for InGaZnO₄ and Ga₂O₃ the root of DD-PBE0's ε∞ was 3 to 5% under the refractive index at 620 to 980 nm, and that ε∞ with the ions' part was 1 and 10% over the static permittivity. The masses and edges weren't checked.", "cell": 3, "structure_in_r²SCAN": {"cube's_side_Å": 13.3473, "positions_Å": ["In 13.086 7.974 9.192", "In 10.384 2.779 3.250", "In 1.856 10.848 3.777", "In 10.364 3.467 9.428", "In 1.292 3.206 8.316", "In 3.571 12.889 5.652", "In 2.448 7.093 4.216", "In 2.917 8.429 11.222", "In 0.292 10.954 0.876", "In 4.760 5.700 5.961", "In 7.791 1.499 8.570", "In 9.002 8.852 8.640", "In 7.124 0.223 4.935", "In 12.973 8.288 2.953", "In 5.751 12.645 10.275", "In 8.510 12.135 0.119", "In 6.719 7.595 10.843", "In 3.064 9.093 1.236", "In 13.142 0.291 3.887", "In 8.043 10.319 2.902", "In 13.298 7.612 12.666", "In 12.018 3.074 6.152", "In 0.087 2.531 1.549", "In 12.661 0.980 9.477", "In 7.700 5.431 7.635", "In 1.705 0.899 12.139", "In 3.780 2.698 0.831", "In 4.542 2.154 10.524", "In 0.341 5.742 6.227", "In 5.828 9.943 13.303", "In 7.977 7.031 0.305", "In 7.443 2.326 1.901", "In 5.109 11.280 3.010", "In 1.986 3.458 4.256", "In 1.902 5.814 1.149", "In 10.863 9.717 11.222", "In 5.547 7.528 3.128", "In 7.553 4.408 11.277", "In 9.511 12.622 9.821", "In 4.986 5.272 9.337", "In 10.175 4.418 0.004", "In 5.170 8.307 8.206", "In 2.599 13.126 1.641", "In 10.637 0.163 6.565", "In 0.870 11.179 11.289", "In 6.484 11.321 7.435", "In 11.819 10.638 8.185", "In 12.455 5.333 2.821", "In 0.491 12.721 6.938", "In 7.549 8.175 5.724", "In 8.206 1.513 12.148", "In 5.014 2.222 7.191", "In 10.406 9.777 0.882", "In 2.385 4.610 11.828", "Ga 8.598 2.978 6.177", "Ga 5.546 5.146 0.514", "Ga 11.425 10.680 3.982", "Ga 2.472 0.450 9.070", "Ga 3.966 9.390 5.801", "Ga 11.687 0.051 12.542", "Ga 12.891 3.176 11.815", "Ga 10.407 13.297 2.236", "Ga 7.589 5.119 4.004", "Ga 9.580 7.112 2.770", "Ga 10.725 6.541 7.533", "Ga 4.529 1.680 3.761", "Ga 5.708 0.057 13.144", "Ga 2.304 6.268 8.784", "Ga 0.542 9.206 6.153", "Ga 3.244 10.827 8.675", "Ga 9.324 10.956 5.805", "Ga 10.472 6.534 10.734", "O 5.676 11.786 12.236", "O 3.847 10.915 4.760", "O 11.163 0.317 10.796", "O 9.277 5.721 11.900", "O 3.657 4.847 0.290", "O 4.688 7.491 10.195", "O 3.266 11.147 1.999", "O 10.050 10.666 9.373", "O 9.551 11.552 1.911", "O 5.557 3.906 10.780", "O 1.031 4.397 2.461", "O 2.495 10.340 10.268", "O 1.883 1.628 0.851", "O 3.328 9.340 7.582", "O 11.571 3.875 1.452", "O 3.239 2.266 8.628", "O 0.647 4.159 12.920", "O 0.746 3.587 6.107", "O 10.258 0.214 0.320", "O 5.732 9.556 6.535", "O 8.772 12.697 5.883", "O 10.359 5.588 9.141", "O 11.662 5.349 6.569", "O 4.361 0.637 0.811", "O 2.979 4.929 9.923", "O 6.550 5.865 12.420", "O 8.914 8.583 1.771", "O 9.583 8.136 10.523", "O 8.460 3.827 3.022", "O 12.419 11.664 12.610", "O 12.699 9.931 10.099", "O 5.792 1.404 8.924", "O 11.312 7.065 3.241", "O 6.065 1.082 11.612", "O 8.985 7.146 7.203", "O 9.728 0.811 8.388", "O 1.083 9.475 12.721", "O 1.919 6.713 12.477", "O 6.855 8.953 3.971", "O 0.915 5.245 8.216", "O 8.532 2.687 10.406", "O 12.114 12.739 8.205", "O 7.465 12.534 8.918", "O 3.643 3.027 2.952", "O 7.980 4.592 5.717", "O 5.063 9.276 2.002", "O 0.024 6.844 1.339", "O 1.260 9.439 2.248", "O 5.818 3.370 0.928", "O 7.113 5.823 9.632", "O 3.924 13.286 3.492", "O 4.311 7.734 4.940", "O 4.063 8.979 12.799", "O 3.676 0.180 10.451", "O 1.475 12.501 5.123", "O 2.695 12.408 7.763", "O 5.569 12.891 6.324", "O 0.414 6.648 4.261", "O 2.780 5.245 5.198", "O 12.922 1.494 12.771", "O 0.992 1.107 8.058", "O 2.047 9.075 5.072", "O 1.716 12.316 13.081", "O 6.339 1.653 3.620", "O 9.560 10.596 12.538", "O 6.873 11.784 3.910", "O 6.993 8.829 9.200", "O 12.858 9.681 4.637", "O 11.953 2.717 8.301", "O 3.836 1.765 5.552", "O 9.700 9.988 4.284", "O 0.393 10.583 7.334", "O 11.188 3.718 11.480", "O 7.329 0.586 0.593", "O 7.217 8.603 12.541", "O 0.989 13.157 10.397", "O 6.347 6.425 1.570", "O 8.445 6.761 4.134", "O 5.807 5.588 4.133", "O 8.290 9.936 6.904", "O 9.454 5.987 1.283", "O 7.196 1.796 6.458", "O 6.327 6.896 6.886", "O 11.492 8.601 12.908", "O 6.921 11.124 1.234", "O 1.023 1.845 3.430", "O 12.496 0.841 5.847", "O 3.851 6.484 7.815", "O 5.499 4.268 7.451", "O 12.301 6.904 10.877", "O 11.851 1.294 2.424", "O 8.430 3.256 13.233", "O 1.666 7.628 9.786", "O 3.131 7.149 2.249", "O 0.548 2.630 10.355", "O 5.043 11.132 8.999", "O 11.248 8.292 8.116", "O 11.048 11.278 6.307", "O 11.348 12.477 3.749", "O 10.110 2.176 5.570", "O 11.847 3.872 4.189", "O 3.090 2.573 12.016", "O 0.774 12.261 2.498", "O 8.386 12.943 11.498", "O 0.437 7.673 7.135", "O 9.108 1.163 2.836", "O 8.743 3.537 7.973", "O 11.983 10.065 2.187"], "greatest_shear_stress_from_being_held_cubic_GPa": 0.9}, "network_in_r²SCAN": {"percent_of_atoms_by_their_number_of_bonds": {"In": {"5": 37, "6": 61, "7": 2}, "Ga": {"4": 83, "5": 17}, "O": {"3": 48, "4": 52}}, "bonds'_quartiles_Å": {"In–O": [2.119, 2.177, 2.24], "Ga–O": [1.832, 1.857, 1.898]}, "percent_of_linked_polyhedra_that_share": {"a corner": 72, "an edge": 27, "a face": 1}, "radius_of_a_cell's_widest_void_to_the_nuclei_Å": 2.5, "Bragg_strength": 0.12, "percent_of_crystal-like_atoms": 0, "mean_Bader_charges_e": {"In": 1.95, "Ga": 1.93, "O": -1.29}}, "edge_states_in_HSE06": {"highest_filled": {"atoms_that_it_is_spread_over": 5, "percent_on": {"In": 5, "Ga": 1, "O": 94}}, "lowest_empty": {"atoms_that_it_is_spread_over": 165, "percent_on": {"In": 40, "Ga": 8, "O": 53}}}, "values": {"gap, in eV": {"r²SCAN": 1.28, "TASK": 2.22, "HSE06": 2.26, "HISS": 3.2, "DD-PBE0": 3.0, "DD-RSH-CAM": 3.71, "G₀W₀ on r²SCAN": 2.53}, "valence edge against a reference at the O atoms, in eV": {"r²SCAN": -10.39, "TASK": -10.93, "HSE06": -11.12, "HISS": -12.16, "DD-PBE0": -11.57, "DD-RSH-CAM": -12.29}, "conduction edge against a reference at the O atoms, in eV": {"r²SCAN": -9.11, "TASK": -8.71, "HSE06": -8.86, "HISS": -8.96, "DD-PBE0": -8.57, "DD-RSH-CAM": -8.59}, "electron's effective mass, in m₀": {"r²SCAN": 0.213, "TASK": 0.261, "HSE06": 0.233}, "optical permittivity ε∞": {"r²SCAN": 4.23, "DD-PBE0": 3.86}, "ions' part of the static permittivity": {"r²SCAN": 9.6}, "density, in g/cm³": {"r²SCAN": 6.41}, "mean In–O bond, in Å": {"r²SCAN": 2.191}, "mean Ga–O bond, in Å": {"r²SCAN": 1.873}, "mean number of bonds of In": {"r²SCAN": 5.65}, "mean number of bonds of Ga": {"r²SCAN": 4.17}, "mean number of bonds of O": {"r²SCAN": 3.52}}, "ageing_in_r²SCAN": {"trials": 396, "of_which_lowered_the_cell": 0, "lower_forms_taken": 0, "each_cell's_fall_in_energy_eV": [0.0], "like_trials_afterwards_at_random_sites": 24, "falls_of_over_0.04_eV_in_those": []}, "note_on_the_runs": "A run of the ageing, or of its test, holds dozens to hundreds of relaxations, of which only the longest gives the steps and atoms below. A figure in a warning there is one run's.", "run_times": ["anneals by molecular dynamics, and relaxations with a learned potential, and not DFT, 7 runs (180 atoms): 164 to 1,114 s each on one shared H100.", "r²SCAN relaxation of the atoms and the volume, in our DFT code (180 atoms): 81 s on 16 vCPUs (AMD EPYC).", "r²SCAN relaxations that age the cell, in our DFT code, 2 runs (179 atoms): 80 to 1,211 s each on one H200.", "permittivities by perturbation theory, in r²SCAN and then DD-PBE0, in our DFT code (180 atoms): 206 s on one H200.", "single points in r²SCAN, TASK, HSE06, HISS, DD-PBE0, DD-RSH-CAM, with the search for lower states, in our DFT code (180 atoms): 233 s on one H200.", "G₀W₀ on r²SCAN, in our DFT code (180 atoms): 43 s on one H200.", "effective masses by perturbation theory, in r²SCAN, TASK and HSE06, in our DFT code (180 atoms): 24 s on one H200.", "r²SCAN relaxations that test the cell's ageing, in our DFT code (179 atoms): 79 s on one H200."]}